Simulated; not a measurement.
{"formula": "LaRu2P", "space_group": "Cmcm", "property": "Mössbauer parameters", "of": {"nucleus": "99Ru"}, "method": {"name": "r²SCAN", "program": "dft", "known_error": "In our tests its isomer shifts missed 11 measured ones by 0.06 mm/s on average, of a range of 1.9."}, "notes": ["The parameters are for atoms at rest. Velocities are for the γ ray of 89.4 keV. The coupling is eQVzz, for the excited level's tabulated quadrupole moment Q of +231 mb (Stone, IAEA, INDC(NDS)-0833, 2021). A site's number counts its element's sites in the structure's order.", "The hyperfine field rests on the calculated magnetic order, leaves out its orbital and dipolar parts, which can be as large, and isn't given as a value. In our tests on two oxides, with parallel spins, it was 0.9 and 2.9 times the measured one.", "The isomer shift is against Ru metal, from the density at the nucleus by a straight line that is fitted to the measured shifts of 11 sites. Four of those are complex ions, which we calculated in salts of our own choice. We haven't compared this nucleus's calculated couplings with measured ones.", "The gradients are those of the magnetic state, whose order, uneven filling of the orbitals or slight distortion can give a site a gradient or an asymmetry that the structure's symmetry forbids.", "The gradient at Ru depends on how its open d shell is filled, which spin–orbit coupling, left out here, can change. In our tests on four salts of Fe with nearly degenerate d orbitals, the splittings were mostly 1.6 to 3 times too large."], "caution": "The crystal's structure or ground state is in some doubt; see the notes after the results.", "values": {"sites": {"Ru1": {"isomer_shift_mm_per_s": 0.18, "quadrupole_coupling_mm_per_s": -0.67, "Vzz_1e21_V_per_m2": -8.64, "asymmetry": 0.6, "Vzz_axis": "along b (towards a neighbouring P)", "contact_hyperfine_field_T": null}, "Ru2": {"isomer_shift_mm_per_s": -0.42, "quadrupole_coupling_mm_per_s": 0.33, "Vzz_1e21_V_per_m2": 4.27, "asymmetry": 0.64, "Vzz_axis": "along b", "contact_hyperfine_field_T": null}}, "mean_isomer_shift_mm_per_s": -0.12}, "structure": {"cell": {"a": 4.175, "b": 17.183, "c": 4.069}, "sites": [["La", "4c", 0, 0.0999, 0.25], ["Ru", "4c", 0, 0.4602, 0.25], ["Ru", "4c", 0, 0.7506, 0.25], ["P", "4c", 0, 0.3185, 0.25]], "relaxed_in": "r²SCAN", "starting_structure": "a calculated one from the Alexandria database"}, "ground_state": {"method": "r²SCAN", "program": "dft", "energy_above_hull_meV_per_atom": 85, "magnetic_order": "antiferromagnetic", "kind_of_order_is_decided_in_this_method": false}, "notes_on_the_results": {"notes": ["At Ru1 the calculation gives a contact hyperfine field of size 6.3 T.", "At Ru2 the calculation gives a contact hyperfine field of size 0.3 T.", "By Löwdin's projections, Ru1's d orbitals hold 7.42 electrons, and dxy + dx²−y² − (dxz + dyz)/2 − dz² is +0.12, with z along the axis of Vzz; Ru2's d orbitals hold 7.50 electrons, and dxy + dx²−y² − (dxz + dyz)/2 − dz² is −0.28, with z along the axis of Vzz. These counts move charge from anions to cations, so they compare only between sites with like neighbours, and to about 0.03 electron. A positive imbalance makes Vzz more positive, but uneven p orbitals, which aren't counted, often outweigh it.", "The remaining notes are on the crystal's structure and ground state.", "The magnetic order is undecided, since the lowest states are too close to rank with confidence. DFT often gives a metal weak moments that the real one lacks, so this one's may not be real.", "The ground state leaves out spin–orbit coupling, which is strong on Ru, and can change or remove the moments, and with them the order and any gap."]}, "run_times": {"this_property": ["r²SCAN single point with electric field gradients, 2 runs (16 atoms, spin-polarised): 42 s (288 k-points) and 58 s (648 k-points) on 16 vCPUs (AMD EPYC).", "r²SCAN single point (16 atoms, 288 k-points, spin-polarised): 47 s on 16 vCPUs (AMD EPYC).", "Together these used 39 vCPU-minutes."]}}